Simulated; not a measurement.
{"subject": "Diffusion of one P adatom on Pd(111)", "series": ["Adatoms on Pd(111), in which the adatom changes", "P adatoms on metals' close-packed faces, in which the substrate's metal changes"], "substrate": "The cell has Pd₆₄ and one adatom, in 10.96 × 10.96 Å at 60°, and is 22.1 Å high. It was cut from the fcc crystal (a = 3.875 Å in PBEsol), with close-packed rows along x, and its lowest 32 atoms are held. The clean slab was relaxed in each semilocal method, also from one random shake, which found nothing lower by over 0.02 eV. No other reconstruction was tried, whatever the real face does.", "method": {"PBEsol": "Plane-wave PAW in the DFT code, with a cutoff of 420 eV (the middle of a smooth one), 3 × 3 k-points centred on Γ, Gaussian smearing of 0.15 eV extrapolated to zero, and a dipole correction. Sites and saddles were run without spin, unless a test of each found a lower magnetic state. Each site and saddle is converged to 0.03 eV/Å on DFT's own forces, and each saddle's DFT curvature along its path is negative or nearly zero, unless a doubt says otherwise. Forces had an SCF tolerance of 1e-6 eV an atom, which is looser than the default. Each energy had the default, and the program's search for lower electronic states. In a magnetic slab that search keeps the order of the slab's moments.", "r²SCAN+rVV10": "Converged in the same way at its own lattice constant (+0.4%), with a cutoff of 450 eV. Its points began at PBEsol's, and it had no search of its own for other sites or paths.", "RPBE": "Converged in the same way at its own lattice constant (+2.7%), with a cutoff of 420 eV. Its points began at PBEsol's, and it had no search of its own for other sites or paths.", "search": "The learned potential PET-MAD-S v1.6.0 and then PET-OMAD-S v1.0.0, corrected to this case's 10 PBEsol points, proposed the structures. From 6 unlike places it found 2 sites and traced 1 path between sites. Exchange with the surface's atoms isn't covered. Every energy here is DFT's, but which sites a saddle joins, and the stability of each point in other directions, rest on that corrected potential.", "left_out": "The energies have no zero-point or thermal part, and no spin–orbit coupling. The cell is neutral, and the surface has no defects but those named."}, "known_errors": ["Against 87 measured barriers on flat faces, mostly of metals, r²SCAN+rVV10's median error is 26% (0.08 eV), more often too high than too low, which misses our mark of 20%. Between cases that share an adatom or a substrate and differ by over 0.1 eV, it has the right order in 169 of 186 pairs, with a mean error of 47% of the mean difference. The measurements have errors too, and those of different laboratories sometimes differ severalfold. On the 67 that all three have, the median errors are 25% in r²SCAN+rVV10, 26% in PBEsol and 19% in RPBE.", "Against 26 measured adsorption energies of metal atoms, nearly all on metals, r²SCAN+rVV10's median error is 26% (0.53 eV; always guessing the measured median gives 15%), and it binds too strongly in 21. That misses our mark of 10%.", "A harder search from other starts, begun on another potential, was made for 24 random cases of this sort. It changed none of 31 barriers by over 0.03 eV, and 2 more had a value in only one of the searches. Rearranged structures are only met by chance, and it met one over 0.1 eV below the usual search's lowest in 1 of those cases. In one its lowest site was 1.6 eV (20%) higher.", "In 15 random cases on flat metals, two more layers with a finer k-mesh and more vacuum changed barriers by a mean of 0.01 eV (2% of their mean size) and at most 0.03 eV, and adsorption energies by a mean of 0.04 eV (1% or less of their mean size) and at most 0.14 eV. In 1 case the larger cell gave no barrier. In one more the two cells' lowest sites were unlike structures, 2.8 eV apart.", "In 11 random cases on flat metals, a wider cell changed barriers by a mean of 0.01 eV (3% of their mean size) and at most 0.07 eV, and adsorption energies by a mean of 0.04 eV (1% of their mean size) and at most 0.11 eV. In one more the two cells' lowest sites were unlike structures, 1.1 eV apart."], "meanings": "An adsorption energy is from the clean slab and the free atom, and is negative where the atom binds. A barrier for hopping is the highest saddle on the lowest route that was found from the adatom's lowest site to a copy of it, less that site's energy. A structure counts as rearranged, and not as a site, if an atom of the slab has left its place, or if the adatom lies over 2 Å below where it would touch the slab from above (by covalent radii).", "doubts": ["Some of these results are doubtful; see the notes after them."], "energies_eV": {"barrier for hopping, in the easiest direction": {"PBEsol": 0.292, "r²SCAN+rVV10": 0.291, "RPBE": 0.251}, "adsorption energy": {"PBEsol": -5.991, "r²SCAN+rVV10": -5.495, "RPBE": -4.91}}, "agreement_between_methods": ["The barrier for hopping spans 0.041 eV among these 3 methods, or 15% of their mean size.", "The adsorption energy spans 1.081 eV among these 3 methods, or 20% of their mean size.", "They agree on the sign of each energy that more than one of them gives."], "rates_per_second": {"about": "At 25, 100, 250 and 400 °C, for crossing one copy of that saddle from the site that its barrier counts from, by transition-state theory with no tunnelling or recrossing. Every method takes PBEsol's prefactors, which treat the adatom alone, on a held slab, as a quantum harmonic oscillator. The prefactors haven't been checked against measurements, and an error of 0.1 eV in a barrier changes a rate 49-fold at 25 °C and 5.6-fold at 400 °C.", "hopping, in the easiest direction": {"prefactor": "6.4e12, 6.3e12, 6.3e12, 6.2e12 (from vibrations of 7.9, 7.9 and 10.8 THz at the site, and 10.4 and 10.5 THz across the saddle)", "PBEsol": "7.4e7, 7.2e8, 9.6e9, 4.1e10", "r²SCAN+rVV10": "7.7e7, 7.4e8, 9.9e9, 4.1e10", "RPBE": "3.6e8, 2.6e9, 2.4e10, 8.2e10", "fastest_over_slowest": "4.9, 3.6, 2.5, 2"}}, "routes_in_PBEsol": {"barrier for hopping, in the easiest direction": "Routes of this height span the whole plane. On the corrected potential one of them has 2 moves, of 1.6 and 1.6 Å, and advances by (-1.4, -2.4) Å."}, "sites_and_saddles_in_PBEsol": {"lowest site": {"place": "an hcp hollow (above an atom of the second layer)", "nearest_neighbours_A": "3 Pd at 2.20", "height_over_the_clean_slab's_outermost_atom_A": 1.51, "most_displaced_atom_of_the_slab": "Pd, by 0.09 Å", "adatom's_Bader_charge_e": 0.38, "adatom's_Hirshfeld_moment_muB": 0.0, "change_in_the_work_function_eV": -0.07, "atoms_around_the_adatom_A": "P 0.00 0.00 0.00; Pd 1.43 0.83 -1.45; Pd -1.43 0.83 -1.45; Pd 0.00 -1.66 -1.45; Pd 2.76 -1.60 -1.50; Pd 0.00 3.19 -1.50; Pd -2.77 -1.60 -1.50; Pd 0.00 0.00 -3.73"}, "saddle of the hop": {"energy_over_the_lowest_site_eV": 0.292, "place": "a bridge", "nearest_neighbours_A": "2 Pd at 2.16, 1 Pd at 2.50", "height_over_the_clean_slab's_outermost_atom_A": 1.42, "most_displaced_atom_of_the_slab": "Pd, by 0.25 Å", "adatom's_Bader_charge_e": 0.33, "adatom's_Hirshfeld_moment_muB": 0.0, "change_in_the_work_function_eV": -0.05, "adatom's_rough_share_of_the_motion_along_the_path": 0.84, "atoms_around_the_adatom_A": "P 0.00 0.00 0.00; Pd 0.83 -1.35 -1.46; Pd -0.76 1.39 -1.46; Pd -1.88 -1.09 -1.23; Pd 1.97 1.14 -1.24; Pd 0.73 0.42 -3.64; Pd -0.65 -3.60 -1.42; Pd -3.44 1.24 -1.42; Pd 3.52 -1.19 -1.43; Pd 0.73 3.64 -1.43; Pd -0.64 -1.95 -3.65; Pd -2.01 0.42 -3.65"}, "other site 1": {"energy_over_the_lowest_site_eV": 0.025, "place": "an fcc hollow (above no atom of the second layer)", "nearest_neighbours_A": "3 Pd at 2.20", "height_over_the_clean_slab's_outermost_atom_A": 1.54, "most_displaced_atom_of_the_slab": "Pd, by 0.10 Å", "adatom's_Bader_charge_e": 0.37, "adatom's_Hirshfeld_moment_muB": 0.0, "change_in_the_work_function_eV": -0.06, "atoms_around_the_adatom_A": "P 0.00 0.00 0.00; Pd 1.42 -0.82 -1.46; Pd 0.00 1.64 -1.46; Pd -1.42 -0.82 -1.46; Pd 2.77 1.60 -1.52; Pd -2.77 1.60 -1.52; Pd 0.00 -3.20 -1.52; Pd 1.37 0.79 -3.75; Pd -1.37 0.79 -3.75; Pd 0.00 -1.58 -3.75"}}, "clean_surface": {"work_function_eV": {"PBEsol": 5.4, "r²SCAN+rVV10": 5.29, "RPBE": 5.04}, "top_layer's_d_band_centre_from_the_Fermi_level_eV": {"PBEsol": {"Pd": -1.79}}, "largest_Hirshfeld_moment_of_an_atom_muB": {"PBEsol": 0.0, "r²SCAN+rVV10": 0.5, "RPBE": 0.41}}, "free_atom": {"moment_muB": {"PBEsol": 3.0, "r²SCAN+rVV10": 3.0, "RPBE": 3.0}}, "notes_on_the_results": {"doubts": ["The clean slab is magnetic in r²SCAN+rVV10 (up to 0.50 μB on an atom) and RPBE (up to 0.41 μB on an atom), but not in PBEsol. That magnetism may be an error of the functional, which its values then carry."]}, "run_times": ["r²SCAN+rVV10 relaxation of a bulk metal in the DFT code (1 atoms): 9 s on 8 vCPUs (AMD EPYC).", "r²SCAN+rVV10 relaxation of a clean slab (64 atoms): 696 s on 16 vCPUs (AMD EPYC).", "PBEsol relaxation of a bulk metal in the DFT code (1 atoms): 7 s on 8 vCPUs (AMD EPYC).", "PBEsol relaxation of a clean slab, 2 runs (64 atoms): 76 to 222 s each on 16 vCPUs (AMD EPYC).", "search for sites and paths on the learned potential PET-MAD-S v1.6.0 (65 atoms): 150 s on 8 vCPUs (AMD EPYC).", "PBEsol single points that steer the search in the DFT code (65 atoms): 20 s on one H100.", "search for sites and paths on the learned potential PET-OMAD-S v1.0.0, corrected to the DFT points so far, 2 runs (65 atoms): 79 to 90 s each on 8 vCPUs (AMD EPYC).", "PBEsol points that settle a minimum, and its search for lower states, in the DFT code, 2 runs (65 atoms): 27 to 28 s each on one H100.", "PBEsol points that settle a saddle, and its search for lower states, in the DFT code (65 atoms): 29 s on one H100.", "PBEsol single point of a clean slab, with the search for lower states, in the DFT code (64 atoms): 229 s on 16 vCPUs (AMD EPYC).", "PBEsol states of a free atom in the DFT code (1 atoms): 12 s on 8 vCPUs (AMD EPYC).", "PBEsol single points for the adatom's vibrations in the DFT code, 2 runs (65 atoms): 18 to 20 s each on one H100.", "r²SCAN+rVV10 single point of a clean slab, with the search for lower states, in the DFT code (64 atoms): 250 s on 16 vCPUs (AMD EPYC).", "r²SCAN+rVV10 states of a free atom in the DFT code (1 atoms): 36 s on 8 vCPUs (AMD EPYC).", "r²SCAN+rVV10 points that settle a minimum, and its search for lower states, in the DFT code, 2 runs (65 atoms): 26 to 31 s each on one H100.", "r²SCAN+rVV10 points that settle a saddle, and its search for lower states, in the DFT code (65 atoms): 32 s on one H100.", "RPBE relaxation of a bulk metal in the DFT code (1 atoms): 12 s on 8 vCPUs (AMD EPYC).", "RPBE relaxation of a clean slab, 2 runs (64 atoms): 30 to 203 s each on 16 vCPUs (AMD EPYC).", "RPBE single point of a clean slab, with the search for lower states, in the DFT code (64 atoms): 193 s on 16 vCPUs (AMD EPYC).", "RPBE states of a free atom in the DFT code (1 atoms): 13 s on 8 vCPUs (AMD EPYC).", "RPBE points that settle a minimum, and its search for lower states, in the DFT code, 2 runs (65 atoms): 27 to 29 s each on one H100.", "RPBE points that settle a saddle, and its search for lower states, in the DFT code (65 atoms): 31 s on one H100."]}